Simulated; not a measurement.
{"formula": "CeNi2Ge2", "space_group": "I4/mmm", "property": "magnetic moments under pressure", "method": {"name": "r²SCAN, from cells of slightly less and more volume with the shape and atoms relaxed, at 0 K", "program": "dft", "known_error": "In our tests of r²SCAN on three strongly magnetic metals, the net moment's fall with pressure was within 12% of the measured one in two of them, but three times too small in YFe₂, and in 29 crystals whose d ln m/d ln V was 1 or more, another meta-GGA found no magnetic order in half, and typically differed by a factor of two in the rest."}, "notes": ["The remaining notes are on the crystal's structure and ground state.", "A real form can lie above another if it is made at high pressure or temperature. DFT can also misrank two forms, as r²SCAN puts rutile above anatase, and hcp Co above bcc.", "r²SCAN leaves the 4f electron of trivalent Ce at the Fermi level, which can make an insulator a metal. A partly filled 4f shell has several states in r²SCAN, and a calculation can end in one that is up to 0.1 eV per atom above the lowest.", "r²SCAN can give a metal moments that are too large, or that the real one lacks, and can choose the wrong order."], "caution": "Some of these results are doubtful; see the notes after them.", "structure": {"cell": {"a": 4.151, "c": 9.668}, "sites": [["Ce", "2a", 0, 0, 0], ["Ni", "4d", 0, 0.5, 0.25], ["Ge", "4e", 0, 0, 0.3668]], "relaxed_in": "r²SCAN", "starting_structure": "a calculated one from the Materials Project"}, "values": {"log_moment_slope_with_log_volume": null, "hydrostatic_bulk_modulus_GPa": 111}, "ground_state": {"method": "r²SCAN", "program": "dft", "energy_above_hull_meV_per_atom": 18, "magnetic_order": "antiferromagnetic"}, "notes_on_the_results": {"notes": ["With 2% less and more volume (steps of 0.02 in ln V), and the shape and atoms relaxed, in the same magnetic order, the pressure changes by +2.33 and −2.12 GPa, which is a bulk modulus of 111 GPa. Each 1% of volume changes a by 0.31% and c by 0.37%.", "The integral of the spin density's size, which is 0.20 μB per atom, changes by −3.67% when squeezed and by +3.22% when stretched, but some spins turn over, so no slope is given.", "Its elastic constants didn't settle whether the structure is mechanically stable, and these results are for it with its symmetry kept.", "The remaining notes are on the crystal's structure and ground state.", "The crystal lies 18 meV per atom above another structure of this formula, one built by analogy with a form of CePt₂Ge₂, in space group P4/nmm."]}, "run_times": {"this_property": ["r²SCAN relaxation in a fixed cell, 5 runs (10 atoms, 576 k-points, spin-polarised): from 38 s (2 steps) to 87 s (3 steps) on 16 vCPUs (AMD EPYC), summing to 5.4 min."]}}